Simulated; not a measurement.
{"formula": "Ti3AlC2", "space_group": "P6_3/mmc", "property": "relaxed structure and ground state", "method": {"name": "BEEF-vdW", "program": "VASP 6.6.1", "in_general": "The crystal is relaxed with density functional theory in VASP, a plane-wave PAW code, using BEEF-vdW, a nonlocal van der Waals functional that was trained on molecules, solids and surfaces, with spin. DFT starts from a learned potential's guess (PET-MAD or PET-OMat) where that lies near the starting structure, and from the starting structure too where the guess goes far. A few collinear magnetic orders are tried wherever a moment survives, and the relaxation keeps the starting symmetry unless such an order lowers it. All this is at 0 K, for perfectly ordered crystals, without zero-point energy, spin–orbit coupling or a Hubbard U. VASP gives the energies, forces and stresses, and our own optimiser moves the atoms and the cell, with the stress corrected for the finite cutoff."}, "structure": {"cell": {"a": 3.077, "c": 18.646}, "sites": [["Ti", "2a", 0, 0, 0], ["Ti", "4f", "1/3", "2/3", 0.1272], ["Al", "2b", 0, 0, 0.25], ["C", "4f", "1/3", "2/3", 0.5694]], "relaxed_in": "BEEF-vdW", "starting_structure": "a calculated one from the Materials Project", "before_relaxation": {"space_group": "P6_3/mmc", "cell": {"a": 3.072, "c": 18.624}, "sites": [["Ti", "2a", 0, 0, 0], ["Ti", "4f", "1/3", "2/3", 0.1274], ["Al", "2b", 0, 0, 0.25], ["C", "4f", "1/3", "2/3", 0.5695]]}}, "values": {"volume_Å3_per_atom": 12.74, "density_g_per_cm3": 4.23, "formation_energy_eV_per_atom": -0.759, "band_gap_eV": 0.0, "magnetic_order": "none"}, "notes_on_the_results": {"notes": ["Relaxed Ti₃AlC₂: space group P6_3/mmc, 12 atoms in the primitive cell, 12.74 Å³ per atom, 4.23 g/cm³", "Neighbours: Ti1 has 6 C at 2.20 Å and 12 Ti (6 at 2.96 and 6 at 3.08 Å) [TiC₆ octahedron]. Ti2 has 3 C at 2.08 Å, 3 Al at 2.90 Å and 9 Ti (3 at 2.96 and 6 at 3.08 Å). Al has 6 Ti at 2.90 Å and 6 Al at 3.08 Å [anticuboctahedron]. C has 6 Ti (3 at 2.08 and 3 at 2.20 Å) [CTi₆ octahedron, angles 88 to 96°].", "Formation energy: −0.759 eV per atom, from hcp Ti (space group P6_3/mmc), fcc Al (space group Fm-3m) and graphite (space group P6_3/mmc).", "Magnetism: no moments. No lower state came from starting with parallel spins.", "Band gap (BEEF-vdW): none, so it is a metal. Its electrons could fill whole bands, but these overlap the next by at least 1.61 eV. The density of states at the Fermi level, averaged over about 0.1 eV, is 0.29 per eV per atom."]}, "run_times": {"this_calculation": ["VASP, BEEF-vdW single point, 4 runs (12 atoms): from 39 s (36 k-points, spin-polarised, light settings) to 2.3 min (507 k-points) on 16 vCPUs, summing to 6.1 min.", "The learned potential PET-OMat, finite-difference Hessian to precondition DFT's relaxation (12 atoms): 13 s on 4 vCPUs (AMD EPYC).", "VASP, BEEF-vdW relaxation (12 atoms, 200 k-points, 4 steps): 5.4 min on 16 vCPUs (AMD EPYC).", "VASP, BEEF-vdW single point with band energies (12 atoms, 507 k-points, bands at 90 k-points): 9.2 min on 16 vCPUs (AMD EPYC).", "Together these used 5.5 vCPU-hours."]}}